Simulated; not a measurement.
{"series": "Zn0.67Mg0.33O with n S on anion sites, in a cell of 48 formula units, stress-free", "what_changes": "the number n", "about": "These values are gathered from the members' own records, and the series may have further members that aren't given here. A pair of members is compared in the methods that have both. The methods disagree on it if two put it in opposite orders, each by more than any stated margin, and it's otherwise too close to tell if one is within that margin. Signs are counted likewise. A percentage is null where the mean size is within the margin. Agreement between methods doesn't show that they're right.", "quantities": [{"quantity": "the rock salt phase's energy over the wurtzite phase's, in meV per formula unit", "methods_and_checks": ["DFT, from structures that the learned potential PET-MAD proposed. Each semilocal functional has its own relaxations, and any other method is a single point on those of r²SCAN+rVV10. Rock salt's cations are always quasi-random. The nearest checks against measurements follow, for r²SCAN+rVV10. The dopant's share past which rock salt is lower than wurtzite, against where it first appears in films: 33% off on 4 values (mark 25%). This missed our marks. It's 49% against 35 to 40% in AlScN, 37% against 58% in ZnMgO, and 19% against 30% in AlCrN."], "members": [{"member": "n = 0 (Zn32Mg16O48)", "r²SCAN+rVV10": 15.5, "r²SCAN": 65.0, "PBEsol": 72.9, "LDA": 50.8, "HSE06": 116.6}, {"member": "n = 1 (Zn32Mg16O47S)", "r²SCAN+rVV10": 41.4, "r²SCAN": 90.0, "PBEsol": 93.6, "LDA": 73.2, "HSE06": 140.7}, {"member": "n = 2 (Zn32Mg16O46S2)", "r²SCAN+rVV10": 64.0, "r²SCAN": 111.9, "PBEsol": 111.4, "LDA": 92.6, "HSE06": 161.4}, {"member": "n = 4 (Zn32Mg16O44S4)", "r²SCAN+rVV10": 111.2, "r²SCAN": 157.1, "PBEsol": 149.4, "LDA": 133.8, "HSE06": 203.5}], "agreement": {"margin": 2.0, "all methods": {"on_each_member's_sign": {"agree": 4, "disagree": 0}, "on_each_pair's_order": {"agree": 6, "disagree": 0}}, "r²SCAN against r²SCAN+rVV10": {"on_each_member's_sign": {"agree": 4, "disagree": 0}, "on_each_pair's_order": {"agree": 6, "disagree": 0}, "mean_difference": 48.0, "mean_absolute_difference_as_percent_of_the_mean_size": 82.7, "mean_absolute_difference_in_changes_between_members_as_percent_of_their_mean_size": 3.7}, "PBEsol against r²SCAN+rVV10": {"on_each_member's_sign": {"agree": 4, "disagree": 0}, "on_each_pair's_order": {"agree": 6, "disagree": 0}, "mean_difference": 48.8, "mean_absolute_difference_as_percent_of_the_mean_size": 84.1, "mean_absolute_difference_in_changes_between_members_as_percent_of_their_mean_size": 20.1}, "LDA against r²SCAN+rVV10": {"on_each_member's_sign": {"agree": 4, "disagree": 0}, "on_each_pair's_order": {"agree": 6, "disagree": 0}, "mean_difference": 29.6, "mean_absolute_difference_as_percent_of_the_mean_size": 51.0, "mean_absolute_difference_in_changes_between_members_as_percent_of_their_mean_size": 13.3}, "HSE06 against r²SCAN+rVV10": {"on_each_member's_sign": {"agree": 4, "disagree": 0}, "on_each_pair's_order": {"agree": 6, "disagree": 0}, "mean_difference": 97.5, "mean_absolute_difference_as_percent_of_the_mean_size": 168.1, "mean_absolute_difference_in_changes_between_members_as_percent_of_their_mean_size": 9.1}}}, {"quantity": "the wurtzite phase's gap, in eV", "methods_and_checks": ["DFT, from structures that the learned potential PET-MAD proposed. Each semilocal functional has its own relaxations, and any other method is a single point on those of r²SCAN+rVV10. The gap counts a defect's level. The nearest checks against measurements follow. The HSE06 gap, against AlScN, AlBN, AlYN and ZnMgO films: 12% off on 13 values (mark 10%); the changes are 39% off; 7 of 8 go the right way. This missed our marks."], "members": [{"member": "n = 0 (Zn32Mg16O48)", "r²SCAN+rVV10": 2.03, "r²SCAN": 2.07, "PBEsol": 1.48, "LDA": 1.59, "HSE06": 3.34}, {"member": "n = 1 (Zn32Mg16O47S)", "r²SCAN+rVV10": 1.98, "r²SCAN": 2.02, "PBEsol": 1.43, "LDA": 1.53, "HSE06": 3.18}, {"member": "n = 2 (Zn32Mg16O46S2)", "r²SCAN+rVV10": 1.97, "r²SCAN": 2.0, "PBEsol": 1.42, "LDA": 1.51, "HSE06": 3.12}, {"member": "n = 4 (Zn32Mg16O44S4)", "r²SCAN+rVV10": 2.02, "r²SCAN": 2.06, "PBEsol": 1.46, "LDA": 1.55, "HSE06": 3.14}], "agreement": {"margin": 0.03, "all methods": {"on_each_member's_sign": {"agree": 4, "disagree": 0}, "on_each_pair's_order": {"agree": 2, "disagree": 1, "too_close_to_tell": 3}}, "r²SCAN against r²SCAN+rVV10": {"on_each_member's_sign": {"agree": 4, "disagree": 0}, "on_each_pair's_order": {"agree": 4, "disagree": 0, "too_close_to_tell": 2}, "mean_difference": 0.0375, "mean_absolute_difference_as_percent_of_the_mean_size": 1.9, "mean_absolute_difference_in_changes_between_members_as_percent_of_their_mean_size": 13.6}, "PBEsol against r²SCAN+rVV10": {"on_each_member's_sign": {"agree": 4, "disagree": 0}, "on_each_pair's_order": {"agree": 3, "disagree": 0, "too_close_to_tell": 3}, "mean_difference": -0.552, "mean_absolute_difference_as_percent_of_the_mean_size": 27.6, "mean_absolute_difference_in_changes_between_members_as_percent_of_their_mean_size": 13.6}, "LDA against r²SCAN+rVV10": {"on_each_member's_sign": {"agree": 4, "disagree": 0}, "on_each_pair's_order": {"agree": 3, "disagree": 0, "too_close_to_tell": 3}, "mean_difference": -0.455, "mean_absolute_difference_as_percent_of_the_mean_size": 22.7, "mean_absolute_difference_in_changes_between_members_as_percent_of_their_mean_size": 45.5}, "HSE06 against r²SCAN+rVV10": {"on_each_member's_sign": {"agree": 4, "disagree": 0}, "on_each_pair's_order": {"agree": 2, "disagree": 1, "too_close_to_tell": 3}, "mean_difference": 1.2, "mean_absolute_difference_as_percent_of_the_mean_size": 59.8, "mean_absolute_difference_in_changes_between_members_as_percent_of_their_mean_size": 281.8}}}, {"quantity": "the barrier to uniform reversal by the layered hexagonal structure, in meV per formula unit", "methods_and_checks": ["DFT, from structures that the learned potential PET-MAD proposed. Each semilocal functional has its own relaxations, and any other method is a single point on those of r²SCAN+rVV10. A barrier is its top over the starting state, so it leaves out the larger climb from any lower structure on the way. Barriers have no measured values. The nearest checks against measurements follow, for r²SCAN+rVV10. The steepest slope of a uniform reversal's energy against its polarisation, in stress-free cells, against alloy films' coercive fields: 4.0 times as large on 9 values (mark 50%). This missed our marks. In clamped AlScN it's 6 times. Films switch by nuclei and moving walls. That slope's relative changes, against those of coercive fields: the changes are 39% off; 12 of 14 go the right way. This met our marks."], "members": [{"member": "n = 0 (Zn32Mg16O48)", "r²SCAN+rVV10": 51.2, "r²SCAN": 59.8, "PBEsol": 59.3, "LDA": 56.4, "HSE06": 70.0}, {"member": "n = 1 (Zn32Mg16O47S)", "r²SCAN+rVV10": 61.8, "r²SCAN": 71.1, "PBEsol": 70.7, "LDA": 67.9, "HSE06": 81.6}, {"member": "n = 2 (Zn32Mg16O46S2)", "r²SCAN+rVV10": 69.1, "r²SCAN": 78.8, "PBEsol": 77.5, "LDA": 74.7, "HSE06": 89.9}, {"member": "n = 4 (Zn32Mg16O44S4)", "r²SCAN+rVV10": 95.1, "r²SCAN": 104.0, "PBEsol": 99.0, "LDA": 98.2, "HSE06": 115.8}], "agreement": {"margin": 2.0, "all methods": {"on_each_member's_sign": {"agree": 4, "disagree": 0}, "on_each_pair's_order": {"agree": 6, "disagree": 0}}, "r²SCAN against r²SCAN+rVV10": {"on_each_member's_sign": {"agree": 4, "disagree": 0}, "on_each_pair's_order": {"agree": 6, "disagree": 0}, "mean_difference": 9.12, "mean_absolute_difference_as_percent_of_the_mean_size": 13.2, "mean_absolute_difference_in_changes_between_members_as_percent_of_their_mean_size": 2.7}, "PBEsol against r²SCAN+rVV10": {"on_each_member's_sign": {"agree": 4, "disagree": 0}, "on_each_pair's_order": {"agree": 6, "disagree": 0}, "mean_difference": 7.33, "mean_absolute_difference_as_percent_of_the_mean_size": 10.6, "mean_absolute_difference_in_changes_between_members_as_percent_of_their_mean_size": 11.0}, "LDA against r²SCAN+rVV10": {"on_each_member's_sign": {"agree": 4, "disagree": 0}, "on_each_pair's_order": {"agree": 6, "disagree": 0}, "mean_difference": 5.0, "mean_absolute_difference_as_percent_of_the_mean_size": 7.2, "mean_absolute_difference_in_changes_between_members_as_percent_of_their_mean_size": 6.8}, "HSE06 against r²SCAN+rVV10": {"on_each_member's_sign": {"agree": 4, "disagree": 0}, "on_each_pair's_order": {"agree": 6, "disagree": 0}, "mean_difference": 20.0, "mean_absolute_difference_as_percent_of_the_mean_size": 28.9, "mean_absolute_difference_in_changes_between_members_as_percent_of_their_mean_size": 5.0}}}, {"quantity": "the barrier on the lowest free path found, in meV per formula unit", "methods_and_checks": ["DFT, from structures that the learned potential PET-MAD proposed. Each semilocal functional has its own relaxations, and any other method is a single point on those of r²SCAN+rVV10. A barrier is its top over the starting state, so it leaves out the larger climb from any lower structure on the way. On a free path the rows of atoms needn't reverse in step, so its barrier depends on the cell's size. The main method is r²SCAN+rVV10. The other methods have only the saddle that is highest in the main one. Barriers have no measured values. The nearest checks against measurements follow, for r²SCAN+rVV10. The steepest slope of a uniform reversal's energy against its polarisation, in stress-free cells, against alloy films' coercive fields: 4.0 times as large on 9 values (mark 50%). This missed our marks. In clamped AlScN it's 6 times. Films switch by nuclei and moving walls. That slope's relative changes, against those of coercive fields: the changes are 39% off; 12 of 14 go the right way. This met our marks."], "members": [{"member": "n = 0 (Zn32Mg16O48)", "note": "Its rows are in step at its top.", "r²SCAN+rVV10": 51.1, "r²SCAN": 59.8, "PBEsol": 59.3, "LDA": 56.3, "HSE06": 70.0}, {"member": "n = 1 (Zn32Mg16O47S)", "note": "Its rows are in step at its top.", "r²SCAN+rVV10": 61.0, "r²SCAN": 70.4, "PBEsol": 70.2, "LDA": 67.0, "HSE06": 81.2}, {"member": "n = 2 (Zn32Mg16O46S2)", "r²SCAN+rVV10": 60.2, "r²SCAN": 55.8, "PBEsol": 53.6, "LDA": 59.0, "HSE06": 50.7}, {"member": "n = 4 (Zn32Mg16O44S4)", "r²SCAN+rVV10": 58.7, "r²SCAN": 54.2, "PBEsol": 52.6, "LDA": 59.1, "HSE06": 49.7}], "agreement": {"margin": 2.0, "all methods": {"on_each_member's_sign": {"agree": 4, "disagree": 0}, "on_each_pair's_order": {"agree": 2, "disagree": 2, "too_close_to_tell": 2}}, "r²SCAN against r²SCAN+rVV10": {"on_each_member's_sign": {"agree": 4, "disagree": 0}, "on_each_pair's_order": {"agree": 2, "disagree": 2, "too_close_to_tell": 2}, "mean_difference": 2.3, "mean_absolute_difference_as_percent_of_the_mean_size": 11.7, "mean_absolute_difference_in_changes_between_members_as_percent_of_their_mean_size": 175.6}, "PBEsol against r²SCAN+rVV10": {"on_each_member's_sign": {"agree": 4, "disagree": 0}, "on_each_pair's_order": {"agree": 2, "disagree": 2, "too_close_to_tell": 2}, "mean_difference": 1.17, "mean_absolute_difference_as_percent_of_the_mean_size": 13.0, "mean_absolute_difference_in_changes_between_members_as_percent_of_their_mean_size": 197.8}, "LDA against r²SCAN+rVV10": {"on_each_member's_sign": {"agree": 4, "disagree": 0}, "on_each_pair's_order": {"agree": 4, "disagree": 0, "too_close_to_tell": 2}, "mean_difference": 2.6, "mean_absolute_difference_as_percent_of_the_mean_size": 5.5, "mean_absolute_difference_in_changes_between_members_as_percent_of_their_mean_size": 84.6}, "HSE06 against r²SCAN+rVV10": {"on_each_member's_sign": {"agree": 4, "disagree": 0}, "on_each_pair's_order": {"agree": 2, "disagree": 2, "too_close_to_tell": 2}, "mean_difference": 5.15, "mean_absolute_difference_as_percent_of_the_mean_size": 24.9, "mean_absolute_difference_in_changes_between_members_as_percent_of_their_mean_size": 375.0}}}, {"quantity": "the polarisation that reverses by the layered hexagonal structure, in μC/cm²", "methods_and_checks": ["DFT, from structures that the learned potential PET-MAD proposed. Each semilocal functional has its own relaxations, and any other method is a single point on those of r²SCAN+rVV10. The nearest checks against measurements follow, for r²SCAN+rVV10. The polarisation, against the remanent one of AlScN, AlBN, AlYN, AlGdN, GaScN and ZnMgO films: 7% off on 15 values (mark 10%); the changes are 37% off; 6 of 6 go the right way. This met our marks."], "members": [{"member": "n = 0 (Zn32Mg16O48)", "r²SCAN+rVV10": 82.5, "r²SCAN": 82.2, "PBEsol": 82.6, "LDA": 84.9}, {"member": "n = 1 (Zn32Mg16O47S)", "r²SCAN+rVV10": 81.2, "r²SCAN": 81.0, "PBEsol": 81.3, "LDA": 83.5}, {"member": "n = 2 (Zn32Mg16O46S2)", "r²SCAN+rVV10": 80.6, "r²SCAN": 80.5, "PBEsol": 80.8, "LDA": 82.9}, {"member": "n = 4 (Zn32Mg16O44S4)", "r²SCAN+rVV10": 80.1, "r²SCAN": 79.8, "PBEsol": 80.2, "LDA": 82.3}], "agreement": {"margin": 0.3, "all methods": {"on_each_member's_sign": {"agree": 4, "disagree": 0}, "on_each_pair's_order": {"agree": 6, "disagree": 0}}, "r²SCAN against r²SCAN+rVV10": {"on_each_member's_sign": {"agree": 4, "disagree": 0}, "on_each_pair's_order": {"agree": 6, "disagree": 0}, "mean_difference": -0.225, "mean_absolute_difference_as_percent_of_the_mean_size": 0.3, "mean_absolute_difference_in_changes_between_members_as_percent_of_their_mean_size": 9.0}, "PBEsol against r²SCAN+rVV10": {"on_each_member's_sign": {"agree": 4, "disagree": 0}, "on_each_pair's_order": {"agree": 6, "disagree": 0}, "mean_difference": 0.125, "mean_absolute_difference_as_percent_of_the_mean_size": 0.2, "mean_absolute_difference_in_changes_between_members_as_percent_of_their_mean_size": 3.8}, "LDA against r²SCAN+rVV10": {"on_each_member's_sign": {"agree": 4, "disagree": 0}, "on_each_pair's_order": {"agree": 6, "disagree": 0}, "mean_difference": 2.3, "mean_absolute_difference_as_percent_of_the_mean_size": 2.8, "mean_absolute_difference_in_changes_between_members_as_percent_of_their_mean_size": 7.7}}}]}